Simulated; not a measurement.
{"formula": "CeSe2I2", "space_group": "C2/m", "property": "refractive index and optical absorption", "method": {"name": "r²SCAN+rVV10 by independent particles, moved to HSE06's gap, without excitons, local fields, phonons or spin–orbit coupling", "program": "dft", "known_error": "In our tests on 54 crystals with direct gaps over 1.2 eV, it missed the refractive index measured below the gap by 3% on average, while Abbe numbers were about a quarter too high, and absorption near the edge was often only half the measured."}, "notes": ["The onsets share the error of HSE06's gap. In our three tests on gaps that end in an empty f level, HSE06 without spin–orbit coupling lay 0 to 1.1 eV above the measured optical gap.", "Coordinates of k are in the reciprocal axes of the conventional cell.", "The remaining notes are on the crystal's structure and ground state.", "r²SCAN leaves the 4f electron of trivalent Ce at the Fermi level, which can make an insulator a metal. A partly filled 4f shell has several states in r²SCAN, and a calculation can end in one that is up to 0.1 eV per atom above the lowest."], "caution": "Some of these results are doubtful; see the notes after them.", "values": {"refractive_index_at_long_wavelengths": 2.55, "electronic_permittivity": 6.49, "refractive_index_at_589_nm": 2.76, "refractive_index_at_589_nm_by_polarisation": {"along b": 2.26, "at 33° from c": 2.76, "at 12° from a": 3.29}, "birefringence_at_long_wavelengths": 0.203, "birefringence_at_589_nm": 1.025, "abbe_number": null, "onset_of_direct_absorption_at_1_per_μm_eV": 1.64, "onset_above_band_gap_eV": 0.11, "onset_of_direct_absorption_at_10_per_μm_eV": 1.84, "direct_absorption_at_589_nm_per_μm": 19, "efficiency_of_an_ideal_solar_cell_0.5_μm_thick_by_direct_absorption_percent": 27.6}, "structure": {"cell": {"a": 7.579, "b": 13.491, "c": 7.623, "beta": 111.33}, "sites": [["Ce", "4g", 0, 0.1437, 0], ["Se", "4i", 0.1276, 0, 0.3101], ["Se", "4i", 0.3102, 0, 0.1234], ["I", "8j", 0.2617, 0.3059, 0.2547]], "relaxed_in": "r²SCAN+rVV10", "starting_structure": "a calculated one from the Alexandria database"}, "ground_state": {"method": "r²SCAN+rVV10", "program": "dft", "energy_above_hull_meV_per_atom": 39, "magnetic_order": "none"}, "notes_on_the_results": {"notes": ["Every transition is moved up by 0.81 eV, which makes the least direct gap 1.55 eV, as in HSE06. The band gap in HSE06 is 1.53 eV, and without phonons nothing is absorbed between the two.", "The transition across r²SCAN+rVV10's least direct gap, at the zone-boundary point k = (0.5, 0.5, −0.5), is forbidden or nearly so: its Kane energy 2|p|²/m is under 0.01 eV. No transition at that point up to 3.0 eV higher has a mean Kane energy of 1 eV.", "The polarisations' onsets lie close together: their spread, from where one reaches 1 per μm to where all do, is 0.04 eV.", "Up to 9 eV, the mean ε₂, smoothed by 0.1 eV, has peaks of 5.5 at 2.0 eV, 5.2 at 2.7 eV and 6.8 at 6.7 eV.", "Light of 589 nm lies above the direct gap, so the index there is the real part of a complex one, which we haven't tested and which can change fast with the wavelength. The mean index doesn't rise from 656 nm to 486, where it is 3.45 and 2.77, so it has no Abbe number.", "Sunlight (AM1.5G) offers 28.1 mA/cm² above the band gap of 1.53 eV, of which a film 500 nm thick on a mirror, with no reflection at its front, absorbs 24.5. With only the radiative loss of a perfect absorber with that gap, a film's efficiency would be 27.6%. That is as uncertain as the absorption near the edge.", "The shift exceeds the gap that it corrects, so the strength of the absorption near the edge is uncertain. Local fields would lower the index and the absorption most for light polarised perpendicular to its layers. In our tests on four layered semiconductors, that index less the one within the layers was 0.2 to 0.6 too high, so a large birefringence may be half the real one, and a small one many times too small or of the wrong sign. If p, d or f levels of I form a band edge, spin–orbit coupling mixes them, which can brighten a weak or forbidden transition, though not one that parity forbids. r²SCAN+rVV10 misplaces the f levels of Ce, so the transitions from or to them are unreliable.", "Spin–orbit coupling, which is left out, narrows the least direct gap by 0.13 eV, and may move the onsets by as much.", "The remaining notes are on the crystal's structure and ground state.", "The crystal's relaxation moved far from the starting structure.", "At its size, the gap in r²SCAN+rVV10 is typically 20 to 40% too narrow, by our tests, and can be under half the real one.", "Its Ce comes out tetravalent, with no moment, which is doubtful in a compound without N, O, F or Cl: in our tests Ce was trivalent in all 30 such compounds that had a gap and a measured structure, though most of their formulas ask for that. So the real crystal, if it exists, may have moments on Ce, and then a narrower gap or none, whatever the method's usual error."]}, "run_times": {"this_property": ["HSE06 single point with band energies (10 atoms, 40 k-points, bands at 2 k-points): 4.5 min on 16 vCPUs (Intel Xeon).", "r²SCAN+rVV10 single point with independent-particle optics (10 atoms, 96 k-points, 48-point k-mesh for the optics, 164 bands, k·p interpolation between the k-points): 3.4 min on 4 vCPUs (Intel Xeon).", "r²SCAN+rVV10 single point with independent-particle optics (10 atoms, 96 k-points, 1 k-point for the optics, 42 empty bands): 3.0 min on 4 vCPUs (Intel Xeon).", "Together these used 98 vCPU-minutes."]}}